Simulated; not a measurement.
{"formula": "Cs3Ca2SnCl9", "space_group": "P-3m1", "property": "Bader charges", "method": {"name": "r²SCAN+rVV10, with Bader's analysis of the density", "program": "our DFT code", "known_error": "In our tests on over 100 crystals, our DFT code's and VASP's mean charges of an element differed by 0.01 e in the median, and by about 0.3 e at most, in perchlorates, where our DFT code's match a calculation with all the electrons."}, "notes": ["A Bader charge is not an oxidation state: in a salt it's usually smaller, and in an alloy it also counts how the atoms share the space.", "Our own script averages the atoms' charges, and gives any maximum of the density on a bond between two like atoms of a non-metal or metalloid to those atoms.", "The values leave out spin–orbit coupling.", "The remaining notes are on the crystal's structure and ground state.", "The gap of a halide in r²SCAN+rVV10 is typically 25 to 35% too narrow, by our tests.", "With spin–orbit coupling a gap in r²SCAN+rVV10 is usually too narrow, so it needn't be nearer the real one than the gap without."], "structure": {"cell": {"a": 7.674, "c": 9.409}, "sites": [["Cs", "1a", 0, 0, 0], ["Cs", "2d", "1/3", "2/3", 0.3352], ["Ca", "2d", "1/3", "2/3", 0.8395], ["Sn", "1b", 0, 0, 0.5], ["Cl", "3e", 0.5, 0, 0], ["Cl", "6i", 0.1699, 0.8301, 0.6718]], "relaxed_in": "r²SCAN+rVV10", "starting_structure": "a calculated one from the Alexandria database"}, "values": {"mean_charges_e": {"Cs": 0.89, "Ca": 1.58, "Sn": 1.37, "Cl": -0.8}, "mean_basin_volumes_Å3": {"Cs": 40.4, "Ca": 12.6, "Sn": 20.7, "Cl": 34.6}}, "ground_state": {"method": "r²SCAN+rVV10", "program": "our DFT code", "energy_above_hull_meV_per_atom": 20, "magnetic_order": "none"}, "run_times": {"this_property": ["Our DFT code, r²SCAN+rVV10 single point with Bader charges (15 atoms, 100 k-points): 52 s on 4 vCPUs (Intel Xeon)."]}}